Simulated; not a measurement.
{"formula": "SmBiW2O9", "space_group": "Pnma", "property": "relaxed structure and ground state", "method": {"name": "rev-vdW-DF2", "program": "VASP 6.6.1", "in_general": "The crystal is relaxed with density functional theory in VASP, a plane-wave PAW code, using rev-vdW-DF2, a nonlocal van der Waals functional, with spin. DFT starts from a learned potential's guess (PET-MAD or PET-OMat) where that lies near the starting structure, and from the starting structure too where the guess goes far. A few collinear magnetic orders are tried wherever a moment survives, and the relaxation keeps the starting symmetry unless such an order lowers it. All this is at 0 K, for perfectly ordered crystals, without zero-point energy, spin–orbit coupling or a Hubbard U. VASP gives the energies, forces and stresses, and our own optimiser moves the atoms and the cell, with the stress corrected for the finite cutoff.", "caveats": ["Sm's empty 4f level may really lie below the conduction band, and narrow the gap.", "Holding 4f in the core can leave false steps in formation energy against La and Lu, which keep it in the valence. We haven't measured them in rev-vdW-DF2. A frozen 4f shell overstates the lanthanides' contraction. In our r²SCAN tests against measured cells, insulators' volumes were typically 2% too large with Pr or Nd and 1 to 2% too small with Dy to Tm, against 0.5% too large with Y, La or Lu.", "Spin–orbit coupling, which is left out, may narrow this gap. In our tests on 266 insulators with bismuth, pooled over methods from PBE and r²SCAN to hybrids and G₀W₀, it took 0.45 eV off the gap in the median, and up to 1.7.", "Our PAW files hold the 4f electrons of Sm in the core, as those of a trivalent ion, so its 4f moments and levels are left out unless a method treats that shell by name."]}, "notes": ["Sm is calculated as trivalent, with its 4f electrons held in the core, so their moment and levels are left out."], "structure": {"cell": {"a": 32.619, "b": 5.696, "c": 3.987}, "sites": [["Sm", "4c", 0.1669, 0.25, 0.2358], ["Bi", "4c", 0.0273, 0.25, 0.786], ["W", "4c", 0.2937, 0.25, 0.2987], ["W", "4c", 0.4219, 0.25, 0.7958], ["O", "4c", 0.2398, 0.25, 0.228], ["O", "4c", 0.2976, 0.25, 0.7487], ["O", "4c", 0.4277, 0.25, 0.2476], ["O", "8d", 0.0286, 0.5208, 0.2399], ["O", "8d", 0.1117, 0.5031, 0.2377], ["O", "8d", 0.1788, 0.0244, 0.7326]], "relaxed_in": "rev-vdW-DF2", "starting_structure": "a measured one from the Crystallography Open Database", "before_relaxation": {"space_group": "Pnma", "cell": {"a": 32.38, "b": 5.664, "c": 3.996}, "sites": [["Sm", "4c", 0.1665, 0.25, 0.236], ["Bi", "4c", 0.0275, 0.25, 0.7956], ["W", "4c", 0.294, 0.25, 0.3001], ["W", "4c", 0.4223, 0.25, 0.7982], ["O", "4c", 0.241, 0.25, 0.225], ["O", "4c", 0.2981, 0.25, 0.74], ["O", "4c", 0.4281, 0.25, 0.238], ["O", "8d", 0.028, 0.5203, 0.2371], ["O", "8d", 0.111, 0.5039, 0.24], ["O", "8d", 0.1787, 0.024, 0.733]]}}, "values": {"volume_Å3_per_atom": 14.25, "density_g_per_cm3": 7.81, "formation_energy_eV_per_atom": -2.449, "band_gap_eV": 2.88, "least_direct_gap_eV": 3.12, "magnetic_order_without_4f_moments": "none"}, "measured": ["Measured at an unlisted temperature: a = 32.380 Å, b = 5.664 Å and c = 3.996 Å (Li et al., Dalton Transactions, 2011; COD 7016237). The relaxed volume is 1.1% larger. In the measured cell, the relaxed fractional coordinates put every atom within 0.05 Å of its measured place."], "notes_on_the_results": {"notes": ["Relaxed SmBiW₂O₉: space group Pnma, 52 atoms in the primitive cell, 14.25 Å³ per atom, 7.81 g/cm³", "Neighbours: Sm has 7 O at 2.31 to 2.41 Å [2 more O at 3.07 Å]. Bi has 6 O (2 at 2.25, 2 at 2.38 and 2 at 2.67 Å). W1 has 5 O (4 at 1.78 to 1.82 and 1 at 2.20 Å) [WO₅ trigonal bipyramid]. W2 has 6 O (3 at 1.80 to 1.81 and 3 at 2.09 to 2.19 Å) [WO₆ octahedron, uneven bonds, angles 77 to 103°]. O1 and O5 have 1 W at 1.78 to 1.80 Å and 1 Sm at 2.31 to 2.38 Å. O2 and O3 have 2 W (1 at 1.80 to 1.81 and 1 at 2.19 to 2.20 Å) (169 to 173° apart). O4 has 1 W at 2.09 Å and 3 Bi (1 at 2.25, 1 at 2.38 and 1 at 2.67 Å). O6 has 1 W at 1.82 Å and 2 Sm at 2.39 and 2.41 Å. The shortest Bi–W distance is 3.46 Å, Sm–W 3.58 Å, Bi–Bi 3.77 Å, Sm–Sm 3.99 Å and W–W 3.99 Å.", "DFT ends in this structure both from the starting structure and from a learned potential's guess.", "Formation energy: −2.449 eV per atom, from rhombohedral Sm (space group R-3m), rhombohedral Bi (space group R-3m), bcc W (space group Im-3m) and O₂ molecules.", "Holding 4f in the core can leave false steps in formation energy against La and Lu, which keep it in the valence. We haven't measured them in rev-vdW-DF2. A frozen 4f shell overstates the lanthanides' contraction. In our r²SCAN tests against measured cells, insulators' volumes were typically 2% too large with Pr or Nd and 1 to 2% too small with Dy to Tm, against 0.5% too large with Y, La or Lu. Sm's empty 4f level may really lie below the conduction band, and narrow the gap.", "Magnetism: no moments survive from a start with parallel spins. Sm's 4f moment is left out, since its 4f electrons are held in the core.", "Band gap (rev-vdW-DF2): 2.88 eV, indirect, from a point near k = (0.17, 0.39, 0.47) to Γ. The least direct gap is 3.12 eV, at a point near k = (0, 0, 0.44). Spin–orbit coupling, which is left out, may narrow this gap. In our tests on 266 insulators with bismuth, pooled over methods from PBE and r²SCAN to hybrids and G₀W₀, it took 0.45 eV off the gap in the median, and up to 1.7. Here k is in the reciprocal axes of the conventional cell."]}, "run_times": {"this_calculation": ["The learned potential PET-OMat, first guess at the structure, which DFT may not use (52 atoms): 18 s on 4 vCPUs (AMD EPYC).", "VASP, rev-vdW-DF2 single point, 3 runs (52 atoms): from 12 min (18 k-points, spin-polarised, light settings) to 70 min (36 k-points) on 32 vCPUs (AMD EPYC), summing to 1.8 h.", "The learned potential PET-OMat, finite-difference Hessian to precondition DFT's relaxation, 2 runs (52 atoms): 22 to 23 s each on 4 vCPUs (AMD EPYC).", "VASP, rev-vdW-DF2 relaxation, 2 runs (52 atoms): 29 min (12 k-points, 5 steps) and 41 min (18 k-points, 6 steps) on 32 vCPUs (AMD EPYC).", "VASP, rev-vdW-DF2 single point with band energies (52 atoms, 20 k-points, bands at 105 k-points): 80 min on 32 vCPUs (AMD EPYC).", "Together these used 139 vCPU-hours."]}}